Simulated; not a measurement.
{"formula": "MnPd12Pt3", "space_group": "P4/mmm", "property": "Bader charges", "method": {"name": "r²SCAN, with Bader's analysis of the density", "program": "our DFT code", "known_error": "In our tests on over 100 crystals, our DFT code's and VASP's mean charges of an element differed by 0.01 e in the median, and by about 0.3 e at most, in perchlorates, where our DFT code's match a calculation with all the electrons."}, "notes": ["Sites are numbered by element in the order of the structure's list, and are given only where an element's atoms differ by 0.05 e or more.", "A Bader charge is not an oxidation state: in a salt it's usually smaller, and in an alloy it also counts how the atoms share the space.", "Our own script averages the atoms' charges, and gives any maximum of the density on a bond between two like atoms of a non-metal or metalloid to those atoms.", "Electrons between the atoms, as in an electride, count as an atom's unless the density has a maximum there.", "The values leave out spin–orbit coupling.", "The remaining notes are on the crystal's structure and ground state.", "r²SCAN can give a metal moments that are too large, or that the real one lacks, and can choose the wrong order."], "values": {"mean_charges_e": {"Mn": 0.97, "Pd": -0.02, "Pt": -0.23}, "charges_of_unlike_sites_e": {"Pd1": -0.27, "Pd2": 0.08, "Pd3": 0.06, "Pd4": -0.13, "Pd5": 0.08}, "mean_basin_volumes_Å3": {"Mn": 10.8, "Pd": 14.8, "Pt": 16.9}}, "structure": {"cell": {"a": 3.901, "c": 15.742}, "sites": [["Mn", "1a", 0, 0, 0], ["Pd", "1c", 0.5, 0.5, 0], ["Pd", "1d", 0.5, 0.5, 0.5], ["Pd", "2h", 0.5, 0.5, 0.2484], ["Pd", "4i", 0, 0.5, 0.1234], ["Pd", "4i", 0, 0.5, 0.3752], ["Pt", "1b", 0, 0, 0.5], ["Pt", "2g", 0, 0, 0.2515]], "relaxed_in": "r²SCAN", "starting_structure": "a calculated one from the Alexandria database"}, "ground_state": {"method": "r²SCAN", "program": "our DFT code", "energy_above_hull_meV_per_atom": 21, "magnetic_order": "ferromagnetic"}, "run_times": {"this_property": ["Our DFT code, r²SCAN single point with Bader charges (16 atoms, 1,152 k-points, spin-polarised): 2.9 min on 16 vCPUs (Intel Xeon)."]}}